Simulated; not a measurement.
{"formula": "C2H7N9O3", "space_group": "P-1", "property": "relaxed structure and formation energy", "method": {"name": "r²SCAN+rVV10", "program": "dft", "known_error": "On molecular and organic crystals with hydrogen in our tests, none with a Hubbard U, it put 14 formation energies 0.1 eV per atom below their measured enthalpies, and made volumes 5% too small, on average. Its competing phases and elements may have used any of our builds. Put on one zero, their energies agreed within 0.13 meV per atom in nine of ten, but about one magnetic run in fifty ended in another state."}, "notes": ["A learned potential took the relaxation's first steps, and DFT finished it. No distortion of lower symmetry was looked for, except any that an order of spins or orbitals brings, so the crystal may be unstable against one.", "The hull is built from a list of measured and predicted phases of these elements, in the same method. Most of those were relaxed by a learned potential and then loosely by DFT, which in a few left the potential's cell as it was.", "The formation energy leaves out zero-point energy, which matters with so much hydrogen, and in our tests those of compounds rich in N–H bonds lay 0.06 to 0.19 eV per atom below their measured enthalpies.", "The cohesive energy is relative to free atoms, and not to free molecules.", "An organic compound can lie far above the hull and still keep, since its bonds change only over high barriers.", "The groups are judged by their atoms' distances, and leave out bonds to metals.", "A label such as C1 counts that element's sites, in the structure's order.", "The formation energy is relative to graphite, H₂ molecules, O₂ molecules and N₂ molecules.", "Our list of phases has no other structure of this formula, so none was compared.", "In a crystal of molecules, the gap in r²SCAN+rVV10 was typically 35 to 45% narrower than by G₀W₀ in our tests."], "structure": {"cell": {"a": 6.676, "b": 7.802, "c": 8.187, "alpha": 104.64, "beta": 102.14, "gamma": 110.72}, "sites": [["C", "2i", 0.2419, 0.0861, 0.4519], ["C", "2i", 0.2481, 0.2695, 0.5518], ["H", "2i", 0.0113, 0.3194, 0.0816], ["H", "2i", 0.2042, 0.4117, 0.3586], ["H", "2i", 0.215, 0.5182, 0.1413], ["H", "2i", 0.2702, 0.9457, 0.7312], ["H", "2i", 0.2902, 0.1324, 0.0719], ["H", "2i", 0.3085, 0.217, 0.8986], ["H", "2i", 0.4711, 0.8067, 0.9827], ["O", "2i", 0.1724, 0.3893, 0.1538], ["O", "2i", 0.2391, 0.7461, 0.1134], ["O", "2i", 0.2691, 0.9381, 0.8524], ["N", "2i", 0.232, 0.4097, 0.4912], ["N", "2i", 0.2302, 0.0275, 0.2802], ["N", "2i", 0.2388, 0.855, 0.2586], ["N", "2i", 0.248, 0.5562, 0.6284], ["N", "2i", 0.2521, 0.8073, 0.4031], ["N", "2i", 0.2546, 0.9554, 0.5275], ["N", "2i", 0.2728, 0.5053, 0.7671], ["N", "2i", 0.2735, 0.3275, 0.7251], ["N", "2i", 0.3545, 0.1341, 0.9683]], "relaxed_in": "r²SCAN+rVV10", "before_relaxation": {"source": "a calculated one from the Materials Cloud three-dimensional crystals database, as copied in the data set Massive Atomic Diversity", "space_group": "P-1", "cell": {"a": 6.947, "b": 7.882, "c": 8.085, "alpha": 104.22, "beta": 102.34, "gamma": 109.2}, "sites": [["C", "2i", 0.2417, 0.0874, 0.4426], ["C", "2i", 0.2469, 0.2688, 0.5412], ["H", "2i", 0.0044, 0.327, 0.0696], ["H", "2i", 0.1915, 0.4066, 0.336], ["H", "2i", 0.2007, 0.5252, 0.1373], ["H", "2i", 0.2806, 0.958, 0.7245], ["H", "2i", 0.3014, 0.1467, 0.0688], ["H", "2i", 0.3277, 0.2289, 0.8891], ["H", "2i", 0.4638, 0.7999, 0.9804], ["O", "2i", 0.1587, 0.3951, 0.1481], ["O", "2i", 0.2283, 0.742, 0.1026], ["O", "2i", 0.2896, 0.9543, 0.8526], ["N", "2i", 0.2258, 0.4057, 0.4774], ["N", "2i", 0.2271, 0.0259, 0.2682], ["N", "2i", 0.2351, 0.8556, 0.2495], ["N", "2i", 0.2463, 0.5515, 0.6156], ["N", "2i", 0.2528, 0.8119, 0.3984], ["N", "2i", 0.2571, 0.9594, 0.522], ["N", "2i", 0.2787, 0.5045, 0.7589], ["N", "2i", 0.2795, 0.3294, 0.7182], ["N", "2i", 0.3687, 0.1455, 0.9653]]}}, "values": {"formation_energy_eV_per_atom": -0.143, "energy_above_hull_meV_per_atom": 389, "cohesive_energy_eV_per_atom": 4.12, "band_gap_eV": 3.28, "gap_is_direct": true, "least_direct_gap_eV": 3.28, "density_g_per_cm3": 1.87, "volume_Å3_per_atom": 8.67, "magnetic_order": "none", "covalent_groups_of_non_metals_per_formula_unit": {"C2HN8O": 1, "H2O": 1, "H4NO": 1}, "dimensions_of_bonding": 0, "is_polar": false, "nearest_neighbours_Å": {"H–O": 0.98, "H–N": 1.03, "O–N": 1.28, "N–N": 1.29, "C–N": 1.33}, "neighbours": {"C1 and C2": "2 N at 1.33 to 1.34 Å and 1 C at 1.44 Å", "H1 and H3": "1 O at 0.98 Å, facing 1 O at 1.80 to 1.86 Å (O–H···O 154 to 169°)", "H2": "1 N at 1.07 Å, facing 1 O at 1.60 Å (N–H···O 172°)", "H4": "1 O at 1.01 Å, facing 1 N at 1.67 Å (O–H···N 176°)", "H5": "1 N at 1.03 Å, facing 1 N at 2.12 Å (N–H···N 151°)", "H6": "1 N at 1.04 Å, facing 1 N at 1.85 Å (N–H···N 160°)", "H7": "1 N at 1.03 Å, facing 1 O at 2.05 Å (N–H···O 130°)", "O1": "2 H at 0.98 Å (103° apart)", "O2": "1 N at 1.28 Å", "O3": "1 H at 1.01 Å and 1 N at 1.41 Å", "N1": "1 H at 1.07 Å, 1 C at 1.34 Å and 1 N at 1.34 Å (C–N–N 108°)", "N2, N6 and N8": "1 N at 1.33 to 1.34 Å and 1 C at 1.33 to 1.34 Å (N–N–C 101 to 107°)", "N3": "1 O at 1.28 Å and 2 N at 1.32 and 1.34 Å", "N4, N5 and N7": "2 N at 1.29 to 1.34 Å (105 to 111° apart)", "N9": "3 H (2 at 1.03 and 1 at 1.04 Å) and 1 O at 1.41 Å"}, "lowest_mixture_of_other_formulas": [{"formula": "NH4CH2O2N", "space_group": "Ibam", "share_of_atoms": 0.393, "formation_energy_eV_per_atom": -0.731, "structure_is_from": "the Materials Project"}, {"formula": "N2", "space_group": "P4_2/mnm", "share_of_atoms": 0.333, "formation_energy_eV_per_atom": -0.047, "structure_is_from": "the Materials Project"}, {"formula": "NH4HCO3", "space_group": "Pccn", "share_of_atoms": 0.238, "formation_energy_eV_per_atom": -0.965, "structure_is_from": "the Materials Project"}, {"formula": "C", "share_of_atoms": 0.036}], "energy_above_that_mixture_meV_per_atom": 389}, "notes_on_the_results": {"notes": ["The strongest bonds, judged by their lengths, form separate C₂HON₈, NH₃OH and H₂O groups, and the shortest contact between those is H–O at 1.60 Å. Between atoms other than H it is O–N at 2.66 Å.", "No moments survive from a start with parallel spins.", "The band gap is direct, at the zone-boundary point k = (−0.5, 0.5, 0.5). The conduction bands are as low at a point near k = (0.39, −0.31, 0.42), to within 0.01 eV. Here k is in the reciprocal axes of the conventional cell."]}, "run_times": {"relaxation_and_ground_state": ["The learned potential PET-MAD, first guess at the structure, which DFT may not use (42 atoms): 18 s on 4 vCPUs (Intel Xeon).", "r²SCAN+rVV10 single point (42 atoms, 36 k-points, spin-polarised): 12 s on 16 vCPUs (Intel Xeon).", "r²SCAN+rVV10 relaxation, 2 runs (42 atoms): 22 s (120 k-points, 2 steps) and 57 s (36 k-points, 14 steps) on 16 vCPUs (Intel Xeon).", "r²SCAN+rVV10 single point with band energies, 3 runs (42 atoms, 36 k-points): from 15 s (bands at 30 k-points) to 36 s (bands at 125 k-points) on 16 vCPUs (Intel Xeon), summing to 70 s.", "Together these used 44 vCPU-minutes."]}}